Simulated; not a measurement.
{"formula": "Cs3Cu3Ta2S8", "space_group": "C2", "property": "Bader charges", "method": {"name": "r²SCAN+rVV10, with Bader's analysis of the density", "program": "our DFT code", "known_error": "In our tests on over 100 crystals, our DFT code's and VASP's mean charges of an element differed by 0.01 e in the median, and by about 0.3 e at most, in perchlorates, where our DFT code's match a calculation with all the electrons."}, "notes": ["Sites are numbered by element in the order of the structure's list, and are given only where an element's atoms differ by 0.05 e or more.", "A Bader charge is not an oxidation state: in a salt it's usually smaller, and in an alloy it also counts how the atoms share the space.", "Our own script averages the atoms' charges, and gives any maximum of the density on a bond between two like atoms of a non-metal or metalloid to those atoms.", "The values leave out spin–orbit coupling.", "The remaining notes are on the crystal's structure and ground state.", "r²SCAN+rVV10 puts Cu's and Ag's filled d levels too high, so such a compound's gap is typically 0.6 to 1.1 eV too narrow, and can close."], "structure": {"cell": {"a": 20.218, "b": 5.557, "c": 7.769, "beta": 98.82}, "sites": [["Cs", "2a", 0, 0, 0], ["Cs", "4c", 0.1721, 0.526, 0.1985], ["Cu", "2b", 0, 0.2665, 0.5], ["Cu", "4c", 0.125, 0.7732, 0.6786], ["Ta", "4c", 0.1292, 0.2735, 0.685], ["S", "4c", 0.0405, 0.5091, 0.7396], ["S", "4c", 0.0914, 0.037, 0.4456], ["S", "4c", 0.163, 0.0221, 0.913], ["S", "4c", 0.2134, 0.5235, 0.6417]], "relaxed_in": "r²SCAN+rVV10", "starting_structure": "a calculated one from the Open Quantum Materials Database"}, "values": {"mean_charges_e": {"Cs": 0.83, "Cu": 0.47, "Ta": 1.96, "S": -0.98}, "charges_of_unlike_sites_e": {"S1": -0.98, "S2": -0.95, "S3": -1.01, "S4": -0.96}, "mean_basin_volumes_Å3": {"Cs": 37.4, "Cu": 13.9, "Ta": 13.9, "S": 31.2}}, "ground_state": {"method": "r²SCAN+rVV10", "program": "our DFT code", "energy_above_hull_meV_per_atom": 6, "magnetic_order": "none"}, "run_times": {"this_property": ["Our DFT code, r²SCAN+rVV10 single point with Bader charges (16 atoms, 120 k-points): 42 s on 16 vCPUs (Intel Xeon)."]}}